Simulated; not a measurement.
{"formula": "TiMoF6", "space_group": "C2/m", "property": "a calculation that gave no result", "of": {"calculation": "magnetocrystalline anisotropy", "settings": {"functional": "r2SCAN", "self-consistent": false}}, "method": {"name": "magnetocrystalline anisotropy, for the crystal as relaxed in r²SCAN+U (U = 1.4 eV on Ti and 2.7 eV on Mo)", "program": "dft"}, "notes": ["The remaining notes are on the crystal's structure and ground state.", "The gap in r²SCAN+U may be too narrow, but a U on Mo or W can also open a gap in a crystal that is really a metal.", "r²SCAN+U can choose the wrong magnetic order, or give one to a crystal that really has none.", "With a U, an order of the d orbitals can distort a crystal far more than it really does."], "caution": "The crystal's structure or ground state is in some doubt; see the notes after the results.", "structure": {"cell": {"a": 7.855, "b": 8.085, "c": 5.58, "beta": 134.69}, "sites": [["Ti", "2a", 0, 0, 0], ["Mo", "2b", 0, 0.5, 0], ["F", "4g", 0, 0.2465, 0], ["F", "4i", 0.1902, 0, 0.8986], ["F", "4i", 0.297, 0, 0.4927]], "relaxed_in": "r²SCAN+U (U = 1.4 eV on Ti and 2.7 eV on Mo)", "starting_structure": "a calculated one from the Open Quantum Materials Database"}, "ground_state": {"method": "r²SCAN+U", "program": "dft", "energy_above_hull_meV_per_atom": 15, "magnetic_order": "antiferromagnetic", "kind_of_order_is_decided_in_this_method": false}, "notes_on_the_results": {"notes": ["The anisotropy is not settled, since second variation couldn't be solved, and self-consistent runs alone aren't made for an order of so low a symmetry. The finest k-mesh has 75 points, with a smearing of 0.05 eV.", "The remaining notes are on the crystal's structure and ground state.", "The crystal's relaxation began in space group Fm-3m with 8 atoms in the primitive cell, and didn't keep that symmetry.", "The magnetic order is undecided, since the order that was lowest in rougher runs has no final run on this structure.", "The pattern of the opposed spins is in doubt, since the order that was lowest in rougher runs seems to lack a change of structure by which the ground state gained."]}, "run_times": {"this_calculation": ["r²SCAN single point with force-theorem magnetic anisotropy, stopped by an error (16 atoms, 32 k-points, spin-polarised): 17 s on 16 vCPUs (AMD EPYC).", "r²SCAN single point (16 atoms, 32 k-points, spin-polarised): 29 s on 4 vCPUs (AMD EPYC).", "r²SCAN single point (16 atoms, 75 k-points, spin-polarised): 16 s on 16 vCPUs (AMD EPYC).", "pymatgen, Ewald sums of magnetic dipoles: 1 s on 4 vCPUs (AMD EPYC).", "Together these used 11 vCPU-minutes."]}}